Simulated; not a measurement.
{"formula": "K2CrO4", "space_group": "Pnma", "property": "the optical frequencies, with the atoms that move in each", "method": {"name": "lattice dynamics at Γ, starting from the crystal as relaxed in vdW-DF3-opt2", "program": "VASP 6.6.1", "run_in": "vdW-DF3-opt2", "as_run": ["VASP calculated the vibrations at Γ from displacements in vdW-DF3-opt2, for the relaxed crystal."], "in_general": "The harmonic frequencies at the zone centre of the primitive cell are calculated in the ground state's own method and magnetic order, for a metal or an insulator. They leave out the longitudinal shift, anharmonicity and the rest of the zone, so they can't show that a crystal is stable. Against 15 or more crystals' measurements, r²SCAN's and HSE06's highest frequency was typically 2 or 3% off, more if soft. Our DFT code gives the force constants, or VASP the forces on displaced atoms, from which our own scripts take them. The scripts impose the crystal's symmetry and the acoustic sum rule, and find the modes."}, "notes": ["VASP calculated the vibrations at Γ from displacements in vdW-DF3-opt2, for the relaxed crystal."], "structure": {"cell": {"a": 7.604, "b": 5.824, "c": 10.293}, "sites": [["K", "4c", 0.0149, 0.25, 0.1967], ["K", "4c", 0.3368, 0.25, 0.9138], ["Cr", "4c", 0.2699, 0.25, 0.5779], ["O", "4c", 0.2006, 0.25, 0.4254], ["O", "4c", 0.4864, 0.25, 0.5832], ["O", "8d", 0.1924, 0.0188, 0.6509]], "relaxed_in": "vdW-DF3-opt2", "starting_structure": "a measured one from the Crystallography Open Database"}, "values": {"lowest_optical_vibration_at_Γ_in_cm⁻¹": 32, "highest_vibration_at_Γ_without_the_longitudinal_shift_in_cm⁻¹": 952}, "notes_on_the_results": {"notes": ["Optical vibrations at Γ in cm⁻¹, each with the element that has the largest share of its kinetic energy: 32 (56% O), 34 (56% O), 43 (87% O), 54 (57% O), 55 (92% O), 60 (37% K), 61 (62% O), 67 (62% O), 73 (56% K), 80 (63% O), 88 (81% K), 89 (40% O), 90 (35% O), 95 (75% K), 95 (81% O), 97 (44% O), 98 (77% K), 99 (69% K), 109 (65% K), 111 (76% O), 114 (66% K), 115 (72% K), 116 (40% O), 117 (91% O), 117 (50% O), 122 (66% K), 123 (55% O), 125 (71% O), 126 (82% K), 127 (75% O), 137 (55% K), 140 (92% K), 142 (62% K), 144 (53% K), 147 (64% K), 149 (77% K), 149 (68% K), 151 (57% K), 162 (74% K), 164 (79% K), 165 (87% K), 171 (66% K), 179 (61% K), 184 (88% K), 184 (79% K), 339 (100% O), 342 (99% O), 345 (100% O), 346 (99% O), 347 (100% O), 350 (100% O), 351 (99% O), 358 (99% O), 382 (75% O), 384 (75% O), 386 (77% O), 386 (74% O), 387 (78% O), 389 (77% O), 389 (77% O), 394 (77% O), 400 (78% O), 403 (79% O), 403 (80% O), 405 (78% O), 881 (94% O), 883 (96% O), 884 (99% O), 884 (99% O), 891 (73% O), 901 (66% O), 901 (66% O), 902 (66% O), 903 (66% O), 904 (70% O), 906 (68% O), 908 (68% O), 924 (66% O), 926 (68% O), 938 (67% O), 952 (69% O). In a polar crystal these are the transverse frequencies.", "Each element's frequency in cm⁻¹, if one of its atoms moved in every primitive cell, all in step, with the other atoms held, as a root mean square over sites and directions: K 130, Cr 561 and O 508. The root mean square of all the frequencies at Γ, with the three acoustic ones as zero, is 444 cm⁻¹."]}, "run_times": {"this_calculation": ["VASP, vdW-DF3-opt2 forces in one displaced cell for Γ phonons, 26 runs (28 atoms, 36 k-points): 4.8 to 12 min each on 16 vCPUs, summing to 3.4 h."]}}